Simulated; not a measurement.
{"formula": "Rb3Ce3NpS8", "space_group": "R-3m", "property": "Bader charges", "method": {"name": "r²SCAN+rVV10, with Bader's analysis of the density", "program": "our DFT code", "known_error": "In our tests on over 100 crystals, our DFT code's and VASP's mean charges of an element differed by 0.01 e in the median, and by about 0.3 e at most, in perchlorates, where our DFT code's match a calculation with all the electrons."}, "notes": ["Sites are numbered by element in the order of the structure's list, and are given only where an element's atoms differ by 0.05 e or more.", "A Bader charge is not an oxidation state: in a salt it's usually smaller, and in an alloy it also counts how the atoms share the space.", "Our own script averages the atoms' charges, and gives any maximum of the density on a bond between two like atoms of a non-metal or metalloid to those atoms.", "The values leave out spin–orbit coupling.", "The remaining notes are on the crystal's structure and ground state.", "r²SCAN leaves the 4f electron of trivalent Ce at the Fermi level, which can make an insulator a metal. A partly filled 4f shell has several states in r²SCAN, and a calculation can end in one that is up to 0.1 eV per atom above the lowest.", "A partly filled 5f shell has several states in r²SCAN, and a calculation can end in one that is up to 0.1 eV per atom above the lowest, with another gap and another ranking of the magnetic orders.", "The ground state's moments on neptunium are the spins alone, without the orbital moments that spin–orbit coupling brings. The real moments on neptunium, and their order, may be quite different, or they may vanish.", "r²SCAN puts the filled 5f levels of neptunium too high and the empty ones too low, so the real gap may be much wider than r²SCAN's.", "The ground state's two gaps alone don't show whether spin–orbit coupling has inverted the bands.", "r²SCAN+rVV10 can choose the wrong magnetic order, or give one to a crystal that really has none."], "values": {"mean_charges_e": {"Rb": 0.81, "Ce": 1.9, "Np": 2.04, "S": -1.27}, "charges_of_unlike_sites_e": {"S1": -1.33, "S2": -1.25}, "mean_basin_volumes_Å3": {"Rb": 28.6, "Ce": 20.7, "Np": 19.4, "S": 34.7}}, "structure": {"cell": {"a": 8.361, "c": 23.046}, "sites": [["Rb", "9d", 0.5, 0, 0.5], ["Ce", "9e", 0.5, 0, 0], ["Np", "3a", 0, 0, 0], ["S", "6c", 0, 0, 0.2674], ["S", "18h", 0.1593, 0.8407, 0.0632]], "relaxed_in": "r²SCAN+rVV10", "starting_structure": "a calculated one from the Alexandria database"}, "ground_state": {"method": "r²SCAN+rVV10", "program": "our DFT code", "energy_above_hull_meV_per_atom": 18, "magnetic_order": "ferromagnetic", "kind_of_order_is_decided_in_this_method": false}, "notes_on_the_results": {"notes": ["The basins leave out 4% of the cell, where the density is under 0.001 electrons per bohr³."]}, "run_times": {"this_property": ["Our DFT code, r²SCAN+rVV10 single point with Bader charges (15 atoms, 256 k-points, spin-polarised): 2.5 min on 16 vCPUs (AMD EPYC)."]}}